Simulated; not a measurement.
{"material": "Pm-3m ScAl₃(110) on P4/nmm Ta₂Se(001)", "family": "joints between two conductors", "design": {"substrate": "Ta2Se", "film": "ScAl3", "fit": 1}, "method": "One abrupt interface between two stoichiometric slabs in vacuum, at 0 K, with the film strained to the substrate. Indices are on the axes of each space group's standard setting. Each crystal was relaxed beforehand in r²SCAN+rVV10 in VASP. The learned potential PET-MAD ranked its faces and endings, and with D3 chose the arrangement, and but for magnetic metals and some other magnets set the film's thinning and inner displacements and each slab's far face, which DFT holds as they are. r²SCAN+rVV10 in our DFT code (PAW, 480 eV, dipole correction) relaxed up to 6 Å on each side of the interface, and the same atoms of each slab alone, for up to three pairs of endings. The values are those of the pair with the highest work of separation less the cost of its two cuts, which is the potential's less what the bare slabs gain in DFT.", "check_against_measurements": {"summary": "The works were compared with published values for 30 pairs. The 6 pairs of solid elements, whose values rest on estimated surface energies, were 0.27 J/m² off (root mean square), but the 24 of a metal on a carbide, nitride or boride, mostly measured as liquid drops and then raised by 28% (the median by which the solid metals' calculated surface energies exceed their liquids' measured surface tensions), were 1.3 J/m² too high on average, and their differences hardly beat predicting none (1.15 against 1.26 J/m²). The work functions of 41 faces, nearly all of elements, were 0.31 eV off, and 0.11 eV too low on average. Works between other compounds, and the distance, are unchecked. About a fifth of the library was added after this comparison: most of its magnets, ordered alloys and semimetals, every crystal of over 24 atoms, and those with Pr, Nd or a noble gas.", "properties": {"work of separation": {"bar": "missed, with an error in a change of 1.18 J/m², against a bar of 0.45 and 1.44 for predicting no change", "least_change_taken_as_resolved": "1.45 J/m²"}, "contact potential": {"bar": "missed, with an error in a change of 0.41 eV, against a bar of 0.30 and 0.82 for predicting no change", "least_change_taken_as_resolved": "0.45 eV"}}}, "warnings": ["Nothing tests how far the two crystals would react in time, or whether this interface could be grown. Other faces, endings or oxygen contents can give very different values."], "substrate": {"formula": "Ta2Se", "space_group": "P4/nmm", "lattice_lengths_A": [3.366, 3.366, 9.98], "face": "(001)", "cells_in_the_ending": 1, "outer_planes_before_relaxing": "Se, Ta at 1.2 Å, Ta at 2.8 Å", "on_the_relaxed_bare_face": "each element's outermost atom lies at a depth of 0.0 Å for Se and 1.2 Å for Ta", "bare_work_function_eV": 3.74}, "film": {"formula": "ScAl3", "space_group": "Pm-3m", "lattice_lengths_A": [4.079, 4.079, 4.079], "face": "(110)", "cells_in_the_ending": 1, "outer_planes_before_relaxing": "ScAl, Al₂ at 1.4 Å, ScAl at 2.9 Å", "on_the_relaxed_bare_face": "each element's outermost atom lies at a depth of 0.0 Å for Sc and 0.0 Å for Al", "note": "The lattice lengths are the unstrained crystal's, and the bare levels the strained film's.", "bare_work_function_eV": 3.53}, "fit": "3 cells of ScAl₃(110) on 6 of Ta₂Se(001), with [1-11] along [100], in 68.0 Å² and 120 atoms; the film is strained by +1.1% and −4.7% in the plane and +1.1% along its normal", "values": {"work_of_separation_J_per_m2": 0.9, "shortest_distance_across_A": 2.6, "contact_potential_eV": -0.22}, "standard_errors": {}, "definitions": {"work_of_separation_J_per_m2": "The energy to part the interface into two relaxed slabs, with the film still strained.", "shortest_distance_across_A": "The shortest distance between an atom of the substrate and one of the film.", "contact_potential_eV": "The film's work function less the substrate's, on the bare faces that join."}, "search": ["the learned potential PET-MAD, with D3's dispersion, relaxed 32 placings of 2 pairs of endings, and has a work of separation of 1.29 J/m² for this one", "Ta₂Se ends, before relaxing and in one cell of its face, in Se, Ta at 1.2 Å, Ta at 2.8 Å", "ScAl₃ ends, before relaxing and in one cell of its face, in ScAl, Al₂ at 1.4 Å, ScAl at 2.9 Å"], "other_endings": ["in the same DFT with ScAl₃ ending in Al₂, ScAl at 1.4 Å, Al₂ at 2.9 Å, which ranks 0.31 J/m² behind: contact potential +0.38 eV and work of separation 0.60 J/m², with a bare work function of 4.12 eV for ScAl₃ and Al–Se nearest across (its joined cell's furthest atom, of Al, moved 0.21 Å)"], "bonding": "shortest distance across 2.60 Å (Al–Se, the film's atom first); contacts within 1.17 times their covalent radii and 0.7 Å of both atoms' shortest: Al–Se 2.9 per nm² at 2.60–2.61 Å, Sc–Se 11.8 per nm² at 2.80–3.20 Å, Sc–Ta 1.5 per nm² at 3.38 Å", "structure": {"cell_A": [[6.733, 0.0, 0.0], [0.0, 10.099, 0.0], [0.0, 0.0, 43.2]], "symbols": "Se Ta Ta Ta Ta Se Se Ta Ta Ta Ta Se Se Ta Ta Ta Ta Se Se Ta Ta Ta Ta Se Se Ta Ta Ta Ta Se Se Ta Ta Ta Ta Se Se Ta Ta Ta Ta Se Se Ta Ta Ta Ta Se Se Ta Ta Ta Ta Se Se Ta Ta Ta Ta Se Se Ta Ta Ta Ta Se Se Ta Ta Ta Ta Se Al Al Sc Al Al Al Sc Al Al Al Sc Al Al Al Sc Al Al Al Sc Al Al Al Sc Al Al Al Sc Al Al Al Sc Al Al Al Sc Al Al Al Sc Al Al Al Sc Al Al Al Sc Al", "substrate_atoms": 72, "positions_from_the_learned_potential_A": [[6.73, 1.69, 6.82], [1.68, 10.1, 8.02], [0.0, 1.68, 9.63], [1.68, 0.0, 11.15], [0.0, 1.68, 12.77], [1.68, 0.0, 13.99], [0.0, 1.68, 16.76], [1.68, 0.0, 17.98], [0.0, 1.68, 19.6], [1.69, 0.0, 21.13], [0.0, 1.68, 22.72], [1.67, 10.08, 23.99], [6.73, 5.05, 6.82], [1.68, 3.36, 8.02], [0.0, 5.05, 9.63], [1.68, 3.37, 11.15], [0.0, 5.05, 12.77], [1.68, 3.37, 13.99], [0.0, 5.05, 16.76], [1.68, 3.37, 17.98], [0.0, 5.05, 19.6], [1.68, 3.36, 21.12], [6.73, 5.05, 22.7], [1.68, 3.41, 24.01], [6.73, 8.42, 6.82], [1.68, 6.73, 8.02], [0.0, 8.42, 9.63], [1.68, 6.73, 11.15], [0.0, 8.42, 12.77], [1.68, 6.73, 13.99], [0.0, 8.42, 16.76], [1.68, 6.73, 17.98], [0.0, 8.42, 19.6], [1.68, 6.74, 21.1], [6.73, 8.42, 22.73], [1.7, 6.71, 23.95], [3.36, 1.69, 6.82], [5.05, 10.1, 8.02], [3.37, 1.68, 9.63], [5.05, 0.0, 11.15], [3.37, 1.68, 12.77], [5.05, 0.0, 13.99], [3.37, 1.68, 16.76], [5.05, 0.0, 17.98], [3.37, 1.68, 19.6], [5.04, 10.09, 21.13], [3.37, 1.69, 22.76], [5.06, 0.03, 23.99], [3.36, 5.05, 6.82], [5.05, 3.36, 8.02], [3.37, 5.05, 9.63], [5.05, 3.37, 11.15], [3.37, 5.05, 12.77], [5.05, 3.37, 13.99], [3.37, 5.05, 16.76], [5.05, 3.37, 17.98], [3.37, 5.05, 19.6], [5.05, 3.36, 21.09], [3.36, 5.05, 22.7], [5.03, 3.4, 23.94], [3.36, 8.42, 6.82], [5.05, 6.73, 8.02], [3.37, 8.42, 9.63], [5.05, 6.73, 11.15], [3.37, 8.42, 12.77], [5.05, 6.73, 13.99], [3.37, 8.42, 16.76], [5.05, 6.73, 17.98], [3.37, 8.42, 19.6], [5.05, 6.74, 21.12], [3.36, 8.42, 22.76], [5.05, 6.69, 24.0], [1.03, 9.28, 36.38], [3.36, 7.55, 36.38], [1.07, 6.73, 34.9], [5.56, 8.41, 35.13], [3.33, 7.57, 33.52], [1.05, 9.26, 33.52], [5.56, 8.42, 32.04], [1.07, 6.73, 32.04], [1.06, 9.27, 30.56], [3.32, 7.57, 30.57], [1.06, 6.74, 29.2], [5.55, 8.41, 29.1], [3.3, 7.56, 27.64], [1.04, 9.27, 27.64], [5.49, 8.4, 26.11], [1.02, 6.76, 26.41], [3.27, 2.55, 36.38], [5.6, 0.82, 36.38], [3.32, 10.1, 34.9], [1.07, 1.68, 35.13], [5.58, 0.84, 33.52], [3.3, 2.53, 33.52], [1.07, 1.68, 32.04], [3.32, 10.1, 32.04], [3.3, 2.53, 30.57], [5.57, 0.83, 30.57], [3.31, 0.0, 29.16], [1.08, 1.69, 29.1], [5.59, 0.83, 27.63], [3.33, 2.55, 27.64], [1.14, 1.71, 26.11], [3.32, 10.1, 26.29], [5.52, 5.92, 36.38], [1.11, 4.18, 36.38], [5.56, 3.36, 34.9], [3.32, 5.05, 35.13], [1.09, 4.21, 33.52], [5.54, 5.89, 33.52], [3.32, 5.05, 32.04], [5.56, 3.36, 32.04], [5.54, 5.9, 30.57], [1.09, 4.2, 30.58], [5.56, 3.37, 29.21], [3.31, 5.05, 29.1], [1.09, 4.23, 27.65], [5.53, 5.88, 27.65], [3.31, 5.05, 26.04], [5.6, 3.35, 26.41]], "relaxed_positions_A": [[6.73, 1.69, 6.82], [1.68, 10.1, 8.02], [0.0, 1.68, 9.63], [1.68, 0.0, 11.15], [0.0, 1.68, 12.77], [1.68, 0.0, 13.99], [0.0, 1.68, 16.76], [1.68, 0.0, 17.98], [0.0, 1.68, 19.6], [1.69, 0.0, 21.13], [-0.0, 1.68, 22.75], [1.68, 10.1, 24.01], [6.73, 5.05, 6.82], [1.68, 3.36, 8.02], [0.0, 5.05, 9.63], [1.68, 3.37, 11.15], [0.0, 5.05, 12.77], [1.68, 3.37, 13.99], [0.0, 5.05, 16.76], [1.68, 3.37, 17.98], [0.0, 5.05, 19.6], [1.68, 3.36, 21.13], [6.73, 5.05, 22.72], [1.68, 3.4, 24.02], [6.73, 8.42, 6.82], [1.68, 6.73, 8.02], [0.0, 8.42, 9.63], [1.68, 6.73, 11.15], [0.0, 8.42, 12.77], [1.68, 6.73, 13.99], [0.0, 8.42, 16.76], [1.68, 6.73, 17.98], [0.0, 8.42, 19.6], [1.69, 6.74, 21.11], [6.73, 8.42, 22.75], [1.7, 6.7, 24.0], [3.36, 1.69, 6.82], [5.05, 10.1, 8.02], [3.37, 1.68, 9.63], [5.05, 0.0, 11.15], [3.37, 1.68, 12.77], [5.05, 0.0, 13.99], [3.37, 1.68, 16.76], [5.05, 0.0, 17.98], [3.37, 1.68, 19.6], [5.05, 10.1, 21.13], [3.37, 1.69, 22.77], [5.05, 0.01, 24.01], [3.36, 5.05, 6.82], [5.05, 3.36, 8.02], [3.37, 5.05, 9.63], [5.05, 3.37, 11.15], [3.37, 5.05, 12.77], [5.05, 3.37, 13.99], [3.37, 5.05, 16.76], [5.05, 3.37, 17.98], [3.37, 5.05, 19.6], [5.05, 3.36, 21.11], [3.36, 5.05, 22.76], [5.03, 3.4, 24.0], [3.36, 8.42, 6.82], [5.05, 6.73, 8.02], [3.37, 8.42, 9.63], [5.05, 6.73, 11.15], [3.37, 8.42, 12.77], [5.05, 6.73, 13.99], [3.37, 8.42, 16.76], [5.05, 6.73, 17.98], [3.37, 8.42, 19.6], [5.05, 6.74, 21.13], [3.36, 8.41, 22.77], [5.05, 6.7, 24.02], [1.03, 9.28, 36.54], [3.36, 7.55, 36.54], [1.07, 6.73, 35.06], [5.56, 8.42, 35.29], [3.34, 7.57, 33.68], [1.06, 9.26, 33.68], [5.56, 8.42, 32.2], [1.08, 6.73, 32.2], [1.06, 9.27, 30.7], [3.33, 7.57, 30.7], [1.07, 6.73, 29.34], [5.56, 8.41, 29.24], [3.31, 7.56, 27.77], [1.05, 9.26, 27.77], [5.5, 8.4, 26.2], [1.03, 6.76, 26.53], [3.28, 2.55, 36.54], [5.6, 0.82, 36.54], [3.32, 10.1, 35.06], [1.08, 1.68, 35.29], [5.58, 0.84, 33.68], [3.3, 2.53, 33.68], [1.07, 1.68, 32.2], [3.32, 10.1, 32.2], [3.3, 2.53, 30.7], [5.58, 0.83, 30.7], [3.32, 0.0, 29.31], [1.08, 1.69, 29.24], [5.59, 0.84, 27.77], [3.33, 2.54, 27.77], [1.15, 1.7, 26.2], [3.32, 10.1, 26.46], [5.52, 5.92, 36.54], [1.11, 4.18, 36.54], [5.56, 3.37, 35.06], [3.32, 5.05, 35.29], [1.09, 4.21, 33.68], [5.55, 5.89, 33.68], [3.32, 5.05, 32.2], [5.56, 3.37, 32.2], [5.54, 5.9, 30.7], [1.1, 4.2, 30.7], [5.57, 3.37, 29.35], [3.32, 5.05, 29.24], [1.1, 4.22, 27.79], [5.53, 5.88, 27.79], [3.31, 5.05, 26.14], [5.61, 3.35, 26.53]], "largest_force_eV_per_A": 0.04}, "run_times": ["structure search with the learned potential PET-MAD and D3 (120 atoms): 143 s on 16 vCPUs (AMD EPYC).", "r²SCAN+rVV10 relaxation of a slab in our DFT code, 5 runs (48 to 120 atoms): 34 to 425 s each on 16 vCPUs (AMD EPYC, Intel Xeon).", "r²SCAN+rVV10 single point of a slab in our DFT code, 5 runs (48 to 120 atoms): 22 to 278 s each on 16 vCPUs (AMD EPYC, Intel Xeon)."]}